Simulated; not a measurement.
{"formula": "La2CuPtO6", "space_group": "P2_1/m", "property": "relaxed structure and formation energy", "method": {"name": "r²SCAN+U (U = 3 eV on Cu)", "program": "dft", "known_error": "On oxides, oxysalts and halides of mono- and divalent Cu in our tests, each left out of the fit of its elements' energies, it missed measured formation enthalpies by 0.02 eV per atom on average. Its competing phases and elements may have used any of our builds. Put on one zero, their energies agreed within 0.13 meV per atom in nine of ten, but about one magnetic run in fifty ended in another state."}, "notes": ["A learned potential took the relaxation's first steps, and DFT finished it. No distortion of lower symmetry was looked for, except any that an order of spins or orbitals brings, so the crystal may be unstable against one.", "The values with spin–orbit coupling rest on a further run, with no atom moved and the spins started along c. All the others leave it out.", "The hull is built from a list of measured and predicted phases of these elements, in the same method. Most of those were relaxed by a learned potential and then loosely by DFT, which in a few left the potential's cell as it was.", "The energies of the metals with a U, and of O₂, F₂ and Cl₂, each have a shift that is fitted to measured formation enthalpies.", "A label such as La1 counts that element's sites, in the structure's order.", "The formation energy is relative to double hcp La, Cu's fitted energy, fcc Pt and O₂'s fitted energy.", "Our list of phases has no other structure of this formula, so none was compared.", "In our tests on ten oxides and oxychlorides of divalent Cu, the gap in r²SCAN with a U missed measured ones by 0.4 eV on average, and was from 1.0 too narrow to 0.4 too wide.", "r²SCAN+U can choose the wrong magnetic order, or give one to a crystal that really has none.", "Where Cu is beyond divalent, the gap and the moments can be false: r²SCAN with a U gave both to LaCuO₃, whose films are paramagnetic metals (Wang et al., arXiv:2504.07369, 2025)."], "caution": "Some of these results are doubtful; see the notes after them.", "structure": {"cell": {"a": 7.666, "b": 7.654, "c": 8.592, "beta": 90.86}, "sites": [["La", "2e", 0.215, 0.25, 0.2472], ["La", "2e", 0.2299, 0.25, 0.8007], ["La", "2e", 0.723, 0.25, 0.7862], ["La", "2e", 0.725, 0.25, 0.2319], ["Cu", "2a", 0, 0, 0], ["Cu", "2b", 0.5, 0, 0], ["Pt", "2c", 0, 0, 0.5], ["Pt", "2d", 0.5, 0, 0.5], ["O", "2e", 0.0788, 0.25, 0.54], ["O", "2e", 0.4796, 0.25, 0.4199], ["O", "2e", 0.5372, 0.25, 0.0115], ["O", "2e", 0.9609, 0.25, 0.9769], ["O", "4f", 0.044, 0.5416, 0.73], ["O", "4f", 0.2485, 0.5383, 0.4255], ["O", "4f", 0.2503, 0.0388, 0.0339], ["O", "4f", 0.4515, 0.0442, 0.7283]], "relaxed_in": "r²SCAN+U (U = 3 eV on Cu)", "before_relaxation": {"source": "a guess, made by putting other elements into another crystal's structure, and relaxing or resizing it with learned potentials", "space_group": "P2_1/m", "cell": {"a": 7.634, "b": 7.616, "c": 8.61, "beta": 90.99}, "sites": [["La", "2e", 0.2149, 0.25, 0.2456], ["La", "2e", 0.2295, 0.25, 0.8001], ["La", "2e", 0.7207, 0.25, 0.7874], ["La", "2e", 0.7247, 0.25, 0.2272], ["Cu", "2a", 0, 0, 0], ["Cu", "2b", 0.5, 0, 0], ["Pt", "2c", 0, 0, 0.5], ["Pt", "2d", 0.5, 0, 0.5], ["O", "2e", 0.0845, 0.25, 0.5369], ["O", "2e", 0.4829, 0.25, 0.4174], ["O", "2e", 0.5258, 0.25, 0.0108], ["O", "2e", 0.9672, 0.25, 0.9813], ["O", "4f", 0.0448, 0.5384, 0.7309], ["O", "4f", 0.2482, 0.536, 0.4219], ["O", "4f", 0.2496, 0.0297, 0.0309], ["O", "4f", 0.453, 0.0437, 0.7294]]}}, "values": {"formation_energy_eV_per_atom": -2.348, "energy_above_hull_meV_per_atom": 0, "band_gap_eV": 1.18, "gap_is_direct": false, "least_direct_gap_eV": 1.2, "density_g_per_cm3": 8.33, "volume_Å3_per_atom": 12.6, "magnetic_order": "antiferromagnetic", "kind_of_order_is_decided_in_this_method": true, "net_moment_μB_per_formula_unit": 0.0, "formation_energy_with_spin_orbit_eV_per_atom": -2.358, "band_gap_with_spin_orbit_eV": 1.14, "dimensions_of_bonding": 3, "is_polar": false, "nearest_neighbours_Å": {"Cu–O": 1.94, "Pt–O": 2.03, "La–O": 2.36}, "neighbours": {"La1": "9 O at 2.46 to 3.01 Å [1 more O at 3.22 Å]", "La2": "9 O at 2.41 to 2.95 Å", "La3": "8 O at 2.42 to 2.70 Å [2 more O at 3.36 Å]", "La4": "7 O at 2.36 to 2.86 Å [2 more O at 3.19 Å]", "Cu1 and Cu2": "6 O (4 at 1.94 to 1.96 and 2 at 2.37 to 2.38 Å) [CuO₆ octahedron, uneven bonds, angles 86 to 94°]", "Pt1 and Pt2": "6 O at 2.03 to 2.04 Å [PtO₆ octahedron, angles 81 to 99°]", "O1, O2 and O6": "2 Pt at 2.03 to 2.04 Å (140° apart) and 2 La at 2.45 to 2.74 Å", "O3": "2 Cu at 1.94 Å (162° apart) and 3 La (1 at 2.36, 1 at 2.42 and 1 at 2.95 Å)", "O4": "2 Cu at 1.95 Å (159° apart) and 4 La at 2.43 to 3.01 Å", "O5 and O8": "1 Pt at 2.03 Å, 1 Cu at 2.37 to 2.38 Å and 3 La at 2.40 to 2.71 Å", "O7": "2 Cu at 1.96 Å (156° apart) and 3 La (1 at 2.46, 1 at 2.58 and 1 at 2.70 Å)"}, "shortest_distances_of_other_pairs_Å": {"La–Cu": 3.13, "La–Pt": 3.35, "La–La": 3.76, "Cu–Cu": 3.83, "Pt–Pt": 3.83}, "lowest_mixture_of_other_formulas": [{"formula": "La5Pt2O12", "space_group": "C2/m", "share_of_atoms": 0.633, "formation_energy_eV_per_atom": -2.815, "structure_is_from": "Alexandria"}, {"formula": "CuO", "space_group": "C2/c", "share_of_atoms": 0.2, "formation_energy_eV_per_atom": -0.813, "structure_is_from": "the Materials Project"}, {"formula": "La2Pt2O5", "space_group": "P4_2/m", "share_of_atoms": 0.086, "formation_energy_eV_per_atom": -2.462, "structure_is_by_analogy": true}, {"formula": "La3Pt3O11", "space_group": "Pn-3", "share_of_atoms": 0.081, "formation_energy_eV_per_atom": -2.187, "structure_is_from": "the Materials Project"}], "energy_above_that_mixture_meV_per_atom": -15}, "notes_on_the_results": {"notes": ["Through its 7 to 9 O, each La shares faces with 1 to 2 La, 0 to 4 Cu and 0 to 2 Pt, edges with 2 to 3 La, 0 to 4 Cu and 2 Pt, and corners with 5 to 8 La, 0 to 2 Cu and 0 to 2 Pt. Through its 6 O, Cu1 shares faces with 4 La, edges with 4 La, and corners with 4 Cu (Cu–O–Cu 156 to 159°) and 2 Pt. Through its 6 O, Cu2 shares faces with 4 La, edges with 2 La, and corners with 2 La, 4 Cu (Cu–O–Cu 156 to 162°) and 2 Pt. Through its 6 O, Pt1 shares faces with 2 La, edges with 2 La, and corners with 4 La, 2 Cu and 4 Pt (Pt–O–Pt 140°). Through its 6 O, Pt2 shares edges with 6 La, and corners with 2 La, 2 Cu and 4 Pt (Pt–O–Pt 140°).", "The relaxed crystal is itself among the listed phases, one built by analogy with a form of La₂CuSnO₆.", "Occupations of the d shells' natural orbitals, out of 1 for each spin, with U = 3 eV on Cu: Cu1, majority 1.00 × 2, 0.99, 0.98 × 2 and minority 1.00 × 2, 0.99, 0.98, 0.41; Cu2, majority 1.00, 0.99 × 2, 0.98 × 2 and minority 1.00, 0.99 × 2, 0.98, 0.41.", "The electrons with a U may settle in several states, and this is the lowest that a search found in this cell.", "The band gap is indirect, from Γ to the zone-boundary point k = (0, 0, 0.5). The least direct gap lies at Γ. Here k is in the reciprocal axes of the conventional cell."]}, "run_times": {"relaxation_and_ground_state": ["The learned potential PET-MAD, first guess at the structure, which DFT may not use (40 atoms): 18 s on 4 vCPUs (AMD EPYC).", "r²SCAN+U single point, 25 runs: from 12 s (40 atoms, 36 k-points, light settings) to 2.5 min (40 atoms, 200 k-points, spin-polarised) on 16 vCPUs (AMD EPYC), summing to 16 min.", "r²SCAN+U search for the lowest filling of the orbitals, 2 runs (40 atoms, 8 k-points, spin-polarised, light settings): 23 s to 7.2 min each on 16 vCPUs (AMD EPYC).", "r²SCAN+U relaxation, 2 runs (40 atoms, spin-polarised): 51 s (3×3×3 k-mesh, 6 steps) and 84 s (90 k-points, 7 steps) on 16 vCPUs (AMD EPYC).", "r²SCAN+U single point with band energies, 3 runs (40 atoms, spin-polarised): from 28 s (16 k-points, bands at 14 k-points) to 2.2 min (90 k-points, bands at 107 k-points) on 16 vCPUs (AMD EPYC), summing to 3.8 min.", "r²SCAN+U+SOC single point with band energies (40 atoms, 16 k-points, bands at 14 k-points): 81 s on 16 vCPUs (AMD EPYC).", "Together these used 8.2 vCPU-hours."]}}